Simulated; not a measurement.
{"formula": "LiCoO2", "space_group": "R-3m", "property": "the optical frequencies, with the atoms that move in each", "method": {"name": "lattice dynamics at Γ, starting from the crystal as relaxed in optB88-vdW", "program": "VASP 6.6.1", "run_in": "optB88-vdW", "as_run": ["VASP calculated the vibrations at Γ from displacements in optB88-vdW, for the relaxed crystal."], "in_general": "The harmonic frequencies at the zone centre of the primitive cell are calculated in the ground state's own method and magnetic order, for a metal or an insulator. They leave out the longitudinal shift, anharmonicity and the rest of the zone, so they can't show that a crystal is stable. Against 15 or more crystals' measurements, r²SCAN's and HSE06's highest frequency was typically 2 or 3% off, more if soft. Our DFT code gives the force constants, or VASP the forces on displaced atoms, from which our own scripts take them. The scripts impose the crystal's symmetry and the acoustic sum rule, and find the modes."}, "notes": ["VASP calculated the vibrations at Γ from displacements in optB88-vdW, for the relaxed crystal."], "structure": {"cell": {"a": 2.84, "c": 13.928}, "sites": [["Li", "3a", 0, 0, 0], ["Co", "3b", 0, 0, 0.5], ["O", "6c", 0, 0, 0.2399]], "relaxed_in": "optB88-vdW", "starting_structure": "a measured one from the Crystallography Open Database"}, "values": {"lowest_optical_vibration_at_Γ_in_cm⁻¹": 237, "highest_vibration_at_Γ_without_the_longitudinal_shift_in_cm⁻¹": 577}, "notes_on_the_results": {"notes": ["Optical vibrations at Γ in cm⁻¹, each with the element that has the largest share of its kinetic energy: 237 (×2, 93% Li), 389 (85% Li), 458 (×2, 100% O), 522 (×2, 66% O), 536 (52% O), 577 (100% O). In a polar crystal these are the transverse frequencies.", "Each element's frequency in cm⁻¹, if one of its atoms moved in every primitive cell, all in step, with the other atoms held, as a root mean square over sites and directions: Li 292, Co 320 and O 463. That leaves out the forces between an atom and its own copies, the nearest 2.8 Å away, so an atom that moved alone could be far faster. The root mean square of all the frequencies at Γ, with the three acoustic ones as zero, is 392 cm⁻¹."]}, "run_times": {"this_calculation": ["VASP, optB88-vdW forces in one displaced cell for Γ phonons, 4 runs (4 atoms, 864 k-points): 45 to 54 s each on 16 vCPUs, summing to 3.3 min."]}}